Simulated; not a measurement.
{"film": "amorphous In–Zn oxide (In:Zn = 1:2)", "defect": "an oxygen vacancy", "method": "Plane-wave PAW DFT in VASP 6.6.1, with the potentials In_d, Ga_d_GW, Zn, O and H, at 450 eV, in a periodic amorphous cell of about 72 metal atoms, made self-consistent at the one k-point (¼, ¼, ¼). Each run begins with a rough one in PBEsol, which in a charged cell gives a BRMIX warning, as it starts from neutral atoms. Every run is a single point at a structure that r²SCAN relaxed in our DFT code, in a cell that a learned potential had quenched. A defect's structure is a minimum from a search about one site. It needn't be the lowest there, nor its charge the stable one. The cell has one defect for about 100 O, and a uniform background cancels any charge. Its O are matched to the perfect film's by the least movement, which also names any vacant site, and a distance from the defect is from the nearest of that site and its H. r²SCAN and LAK are meta-GGAs, and HSE06 is a screened hybrid. A quadrupole coupling, as NMR sees it, is C_Q = eQV_zz/h, where V_zz is the largest principal value in size of the electric field gradient at the nucleus, with the atoms at rest and no spin. η is that tensor's asymmetry, from 0 to 1, and near 1 the sign of C_Q means little. Q is 2.85783 for ²H, −25.58 for ¹⁷O, 772 for ¹¹⁵In, 107 for ⁷¹Ga and 122 for ⁶⁷Zn, in mb (Pyykkö, Mol. Phys. 116, 1328, 2018), the last good to 8%. The cores are frozen, so their polarisation is left out. The atoms described are any H, any hydroxyl's O, the nearest metal to any H on metal and, where electrons are trapped, the nearby metal or pair of metals whose spheres gain most s electrons in r²SCAN. Beside an H, those must also match the metals that hold the electrons in our DFT code. If that leaves no O or no metal, the most changed one is added, which is that within 4 Å whose 1s level the defect moves most, up or down. In, Ga and Zn count as bonded to O within 2.65, 2.35 and 2.5 Å, and to H within 2.45, 2.2 and 2.25, and H to O within 1.3.", "film's_making": "The film is modelled by 7 cubic, periodic and stoichiometric cells of 156 atoms, with no surface and no hydrogen of their own. A learned potential cooled each from a melt, at 10 K/ps from 1,900 to 700 K, at no pressure. 1 more of this film's cells was dropped for beginning to crystallise. r²SCAN relaxed the cells to zero pressure, though a cube keeps a shear stress of about 1 GPa, and aged them: it put a vacancy (neutral, and +2) or a proton at each O, or a hydride beside each metal atom, relaxed, undid that and relaxed again, and kept any form that was over 0.04 eV lower with no O–O or metal–metal bond. A wider search can still find lower ones. A sputtered or ALD film isn't made so, and its structure may differ.", "known_errors": "Against PySCF's r²SCAN with all electrons in 11 small molecules, the gradients at In, Ga and Zn were on average 10 to 12% too small with the usual potentials, and 2 to 4% with semicore ones, which free the next s and p shells. With either they were about 4% too small at O, and 3% too large at H. In four cells of amorphous InGaZnO₄, semicore potentials raised In's by 10%, Ga's by 9% and Zn's by 4%. No value here is corrected for that. In five defects' cells with the usual potentials, a cutoff of 600 eV or four k-points moved an element's in r²SCAN by under 1% on average. No larger cell was tried, and no second code has repeated a film.", "lab_check": "Against seven measured couplings of Zn, Ga and O in crystalline oxides and hydroxides, r²SCAN's median miss was 20%, which misses our bar of 15%, LAK's 20% and HSE06's 18%. r²SCAN's were 20 to 26% too small at three Ga, 43% at the one Zn, and up to 17% too large at three O. With semicore potentials, which we tried afterwards, its median miss was 18%. We found none at In or H, or in a film.", "series": "Quadrupole couplings: oxygen vacancies in amorphous In–Zn oxide (In:Zn = 1:2)", "cell": {"name": "cell 7, site 140", "atoms_with_no_defect": "In24 Zn48 O84", "side_Å": 12.44, "film's_density_g/cm³": 6.17}, "charge": "0", "metals_about_the_vacant_site_in_the_perfect_film": "In2Zn2", "atoms_within_4_Å_of_the_defect_or_described_below,_by_their_numbers_in_this_cell,_xyz_in_Å": "the vacant site: 0.00 0.00 0.00; Zn 66: 1.37 0.71 0.03; Zn 60: -0.98 0.96 0.85; In 6: 0.77 -1.20 1.76; O 99: 1.27 0.73 -1.91; In 21: -0.42 -0.38 -2.50; O 73: -0.99 -2.17 1.12; O 75: -2.71 0.12 0.92; Zn 44: 0.13 2.43 -1.55; O 124: 2.76 -0.34 0.95; O 101: -0.48 0.23 3.02; O 120: 0.65 -2.23 -2.04; O 132: 1.37 2.78 0.15; O 112: -1.38 1.58 -2.31; Zn 49: -2.62 -1.74 -0.01; Zn 33: -0.05 -3.16 -0.41; O 126: -2.21 -1.37 -1.94; O 129: -1.28 2.71 1.73; O 117: 1.58 -3.03 0.85; Zn 56: -2.51 -0.12 2.93; Zn 28: 2.52 -1.88 -2.34; Zn 24: 3.29 -2.19 0.43", "about_this_form": ["In r²SCAN this form's highest filled level lies 0.3 to 0.7 eV under the conduction edge. "], "nuclei": [{"nucleus": "¹⁷O of atom 112", "is": "the most changed O within 4 Å", "neighbours_(and_how_many_O_each_metal_has)": "Zn at 1.89 Å (4 O), Zn at 1.90 Å (4 O), In at 2.19 Å (5 O)", "from_the_defect_Å": 3.12, "in_the_perfect_film": "Zn at 1.90 Å (4 O), Zn at 1.98 Å (4 O), Zn at 2.22 Å (4 O), In at 2.32 Å (6 O)", "moved_from_there_Å": 0.47, "in_the_perfect_film_in_r²SCAN": {"C_Q_MHz": 3.11, "η": 0.67}, "C_Q_MHz": {"r²SCAN": 3.84, "LAK": 3.61, "HSE06": 3.94}, "η": {"r²SCAN": 0.04, "LAK": 0.08, "HSE06": 0.01}}, {"nucleus": "⁶⁷Zn of atom 60", "is": "a metal with a share of the trapped electrons", "neighbours": "O at 1.92, 1.98 and 2.34 Å; nearest metal Zn at 2.51 Å", "from_the_defect_Å": 1.62, "in_the_perfect_film": "O at 1.91, 1.95, 1.96 and 2.22 Å; nearest metal Zn at 2.81 Å", "moved_from_there_Å": 0.79, "s_electrons_gained_in_r²SCAN": 0.09, "in_the_perfect_film_in_r²SCAN": {"C_Q_MHz": 24.1, "η": 0.18}, "C_Q_MHz": {"r²SCAN": 32.3, "LAK": 33.6, "HSE06": 33.5}, "η": {"r²SCAN": 0.36, "LAK": 0.38, "HSE06": 0.38}}, {"nucleus": "⁶⁷Zn of atom 66", "is": "a metal with a share of the trapped electrons", "neighbours": "O at 1.94, 1.97 and 2.07 Å; nearest metal Zn at 2.51 Å", "from_the_defect_Å": 1.54, "in_the_perfect_film": "O at 1.89, 1.92, 1.98 and 2.08 Å; nearest metal Zn at 2.74 Å", "moved_from_there_Å": 0.53, "s_electrons_gained_in_r²SCAN": 0.06, "in_the_perfect_film_in_r²SCAN": {"C_Q_MHz": -25.9, "η": 0.29}, "C_Q_MHz": {"r²SCAN": 15.1, "LAK": 15.4, "HSE06": 15.5}, "η": {"r²SCAN": 0.99, "LAK": 0.89, "HSE06": 0.92}}], "other_atoms_within_4_Å": {"columns": "the atom (and its neighbours), its distance from the defect in Å, C_Q in MHz in the perfect film in r²SCAN, the same here in r²SCAN, LAK and HSE06, and η here in r²SCAN", "rows": ["In 6 (5 O, was 6 O) 2.27 -131 -140 -143 -146 0.36", "O 99 (InZn3) 2.40 -1.16 1.79 1.59 1.84 0.21", "In 21 (5 O, was 6 O) 2.56 -155 159 158 168 0.91", "O 73 (InZn3) 2.63 2.97 3.08 2.92 3.21 0.38", "O 75 (InZn3) 2.86 -1.07 -2.50 -2.30 -2.68 0.77", "Zn 44 (4 O) 2.89 -28.6 -29.4 -29.6 -30.8 0.86", "O 124 (In2Zn2) 2.94 2.10 -3.17 -2.87 -3.24 0.90", "O 101 (InZn4, was InZn3) 3.07 -1.36 -1.06 -1.02 -1.19 0.69", "O 120 (InZn3) 3.09 1.95 1.68 1.59 1.75 0.48", "O 132 (In2Zn3) 3.10 -2.58 -1.79 -1.80 -1.84 0.94", "Zn 49 (5 O) 3.14 15.7 13.9 14.3 14.2 0.26", "Zn 33 (4 O) 3.19 30.9 27.4 28.1 27.6 0.17", "O 126 (In2Zn2) 3.25 -2.23 -2.50 -2.37 -2.66 0.69", "O 129 (InZn3) 3.46 2.41 2.08 1.91 2.18 0.25", "O 117 (InZn3) 3.52 3.87 3.60 3.45 3.68 0.50", "Zn 56 (5 O, was 4 O) 3.86 -9.4 -12.3 -12.6 -12.6 0.62", "Zn 28 (3 O) 3.92 51.6 51.7 52.8 52.2 0.17", "Zn 24 (4 O) 3.97 24.1 23.3 23.7 23.7 0.35"]}, "run_times": ["r²SCAN ground state, with core levels and field gradients, in VASP, 2 runs (155 to 156 atoms): 590 to 1,095 s each on 16 vCPUs (AMD EPYC).", "LAK ground state, with core levels and field gradients, in VASP (155 atoms): 402 s on 16 vCPUs (AMD EPYC).", "HSE06 ground state, with core levels and field gradients, in VASP (155 atoms): 2,277 s on 16 vCPUs (AMD EPYC)."]}